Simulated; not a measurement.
{"material": "amorphous Ge₄₀S₃₄Se₂₆", "family": "selector and phase-change alloys", "design": {"base": "Ge", "second": "Se", "second_percent": 26, "third": "S", "third_percent": 34, "fourth": null, "fourth_percent": 0}, "nominal_atomic_percent": {"Ge": 40.0, "S": 34.0, "Se": 26.0}, "method": "One cell of this glass, which learned potentials quenched from the melt and DFT then relaxed. One cell's values scatter about the glass's. The melts were cooled under a load, which was chosen to bring six trial glasses near their measured densities. So fast a quench leaves more disorder than a real glass has, and the composition may really crystallise or unmix. VASP then calculated the cells in r²SCAN+rVV10 at one k-point, without spin. A cell counts as relaxed if no force is over 0.15 eV/Å. A learned potential proposes how the ions follow a strain or a field, and directions in which it slides are pinned. That can leave one cell's modulus a fifth too high. The moduli are Voigt's averages, an upper bound. Neighbours are counted within 0.4 Å of the sum of their covalent radii but not across four-membered rings, and their means are over the atoms. The mean bond length averages each kind of bond's median. The formation energy is from the elements' crystals and molecules, whose runs had their own cutoff and k-meshes, with no correction. The electrons' responses are plain r²SCAN's. The spectrum is of independent electrons on a finer mesh, with the empty bands raised by HSE06's shift. Tauc's line is fitted where α is 100,000 to 400,000 per cm. The index is at 1550 nm, from that spectrum alone. The index leaves out the defects' absorption, below the Tauc gap or under 0.25 eV in r²SCAN. A nearly gapless cell's index can be a fifth from the others'.", "check_against_measurements": {"summary": "Against measurements on chalcogenide films and glasses, this method's mean error, and its root-mean-square error in a change, were: density 3% low and 4% (32 cases, and 1 with no value); Young's modulus 14% low and 20% (32 cases); index 7% high and 11% (18 cases); dielectric constant κ 4% high and 24% (8 cases, and 2 with no value); Tauc gap 22% low and 29% (27 cases). Over amorphous materials of all sorts, they were 1% high and 2% for 50 bond lengths, and 1% high and 13% for 53 coordination numbers. Between like materials the Tauc gap did no better than predicting no change. There were too few cases to judge dielectric constant κ. No formation energy or thermal conductivity was compared.", "properties": {"density": {"bar": "met", "least_change_taken_as_resolved": "10%"}, "Young's modulus": {"bar": "missed, with an error in a change of 20%, against a bar of 13% and 44% for predicting no change", "least_change_taken_as_resolved": "22%"}, "refractive index": {"bar": "missed, with an error in a change of 11%, against a bar of 3.5% and 22% for predicting no change", "least_change_taken_as_resolved": "13%"}, "mean bond length": {"bar": "missed, with an error in a change of 2.7% among films, against a bar of 2% and 22% for predicting no change", "least_change_taken_as_resolved": "4%"}, "mean coordination number": {"bar": "missed, with an error in a change of 13% (15% among films), against a bar of 10% and 69% for predicting no change", "least_change_taken_as_resolved": "17%"}}, "failed": {"Tauc gap, between like materials": "an error in a change of 29%, against a bar of 9% and 24% for predicting no change"}}, "atoms_in_the_cell": {"Ge": 40, "S": 34, "Se": 26}, "density_g_per_cm3": 3.735, "youngs_modulus_gpa": 25.244, "mean_coordination": 2.76, "mean_bond_length_angstrom": 2.336, "formation_energy_ev_per_atom": -0.211, "static_dielectric_constant": 11.714, "refractive_index": 2.622, "tauc_gap_ev": 1.727, "bulk_modulus_gpa": 17.811, "shear_modulus_gpa": 9.987, "electronic_dielectric_constant": 6.811, "hse06_gap_between_levels_at_gamma_ev": 1.436, "failures": [], "structure_from_the_learned_potential": {"cubic_cell_side_angstrom": 13.803, "positions_angstrom": {"Ge": [[6.036, 3.901, 8.553], [5.349, 12.233, 1.821], [6.729, 9.658, 0.154], [0.482, 4.794, 6.504], [12.009, 3.238, 1.541], [9.166, 10.159, 11.608], [12.85, 12.014, 11.824], [10.804, 8.012, 4.845], [1.158, 4.937, 12.205], [8.046, 9.993, 8.393], [9.718, 1.341, 4.007], [12.976, 9.239, 2.0], [3.288, 8.466, 13.67], [0.928, 3.262, 4.031], [7.34, 0.656, 8.542], [0.777, 12.081, 13.694], [1.725, 10.39, 9.864], [9.939, 3.403, 7.26], [6.047, 13.569, 5.19], [10.913, 11.901, 4.332], [2.114, 6.741, 10.638], [0.86, 0.887, 11.411], [5.313, 7.404, 8.707], [2.964, 11.538, 1.189], [10.747, 5.081, 4.18], [10.138, 3.408, 12.452], [7.647, 6.641, 3.976], [8.568, 6.39, 7.523], [11.05, 5.534, 9.966], [0.091, 10.505, 6.332], [6.531, 2.707, 11.602], [2.245, 7.868, 7.071], [5.052, 6.606, 2.097], [11.87, 6.413, 13.511], [11.668, 10.952, 8.78], [11.263, 13.363, 7.255], [3.307, 2.341, 10.492], [8.502, 13.374, 11.559], [4.731, 4.371, 4.293], [3.573, 0.843, 3.125]], "S": [[12.895, 5.301, 1.391], [1.09, 8.149, 9.022], [0.365, 5.378, 4.335], [11.948, 8.584, 13.746], [10.72, 3.285, 10.334], [1.095, 3.047, 10.571], [12.199, 9.376, 7.19], [7.271, 8.009, 9.473], [10.987, 1.823, 5.795], [3.981, 3.05, 8.5], [2.627, 9.374, 1.806], [7.166, 4.447, 10.375], [12.837, 0.054, 10.489], [4.185, 0.995, 5.265], [5.184, 0.664, 1.629], [8.481, 8.621, 13.056], [13.086, 11.522, 1.463], [2.747, 0.186, 10.398], [13.171, 10.236, 10.496], [1.55, 8.261, 12.33], [8.821, 4.729, 5.541], [10.493, 13.472, 2.77], [9.689, 6.781, 2.881], [6.021, 5.729, 7.229], [6.134, 0.797, 10.449], [7.216, 2.497, 7.274], [9.598, 12.217, 6.086], [12.91, 5.964, 11.527], [4.023, 6.394, 0.162], [11.829, 2.266, 13.364], [1.078, 2.638, 6.173], [2.472, 5.668, 7.179], [3.834, 6.511, 3.912], [4.354, 6.524, 10.479]], "Se": [[12.169, 5.245, 7.578], [5.85, 11.518, 4.089], [10.152, 9.142, 9.67], [2.044, 12.862, 3.039], [2.909, 3.149, 2.653], [0.996, 0.709, 13.739], [6.365, 8.615, 2.317], [9.661, 5.605, 13.168], [6.19, 12.739, 7.435], [7.384, 1.491, 4.182], [8.598, 8.361, 6.053], [1.228, 8.762, 5.135], [13.242, 1.8, 2.937], [8.105, 2.36, 13.288], [4.833, 9.83, 12.519], [9.778, 3.281, 2.476], [4.358, 3.065, 12.484], [10.527, 9.883, 3.171], [6.386, 4.67, 2.33], [1.483, 11.68, 7.784], [9.53, 0.314, 9.257], [13.119, 12.407, 5.084], [7.303, 11.303, 10.723], [4.318, 9.0, 7.324], [10.533, 11.834, 12.672], [7.412, 11.861, 0.675]]}}, "structure_relaxed_by_dft": {"cubic_cell_side_angstrom": 13.906, "positions_angstrom": {"Ge": [[5.869, 4.051, 8.712], [5.464, 12.263, 1.948], [6.779, 9.722, 0.098], [0.562, 4.659, 6.627], [12.161, 3.272, 1.51], [9.015, 10.293, 11.529], [12.847, 12.139, 11.989], [11.121, 8.114, 4.919], [1.037, 4.99, 12.297], [7.95, 9.937, 8.271], [10.016, 1.33, 4.091], [13.279, 9.2, 1.866], [3.341, 8.525, 13.796], [1.068, 3.304, 3.944], [7.292, 0.791, 8.596], [1.112, 11.813, 13.44], [1.527, 10.344, 10.028], [9.983, 3.267, 7.335], [6.254, 13.695, 5.238], [11.12, 11.984, 4.394], [2.055, 6.784, 10.731], [0.806, 0.779, 11.446], [5.256, 7.488, 8.75], [3.112, 11.65, 1.227], [10.838, 5.021, 4.364], [10.053, 3.457, 12.642], [7.803, 6.672, 4.123], [8.968, 6.271, 7.592], [10.697, 5.707, 10.198], [0.107, 10.619, 6.43], [6.472, 2.748, 11.747], [2.249, 7.907, 7.094], [5.183, 6.701, 2.09], [11.924, 6.422, 13.606], [11.688, 11.047, 8.829], [11.408, 13.452, 7.354], [3.231, 2.346, 10.623], [8.507, 13.513, 11.537], [4.718, 4.479, 4.349], [3.763, 0.909, 3.138]], "S": [[13.018, 5.349, 1.368], [1.001, 8.065, 9.05], [0.335, 5.317, 4.315], [11.953, 8.594, 13.858], [10.445, 3.417, 10.479], [1.023, 3.004, 10.757], [12.287, 9.476, 7.224], [7.164, 8.152, 9.586], [11.36, 1.906, 5.776], [3.746, 3.384, 8.748], [2.8, 9.405, 1.862], [7.001, 4.546, 10.562], [12.909, 0.007, 10.454], [4.454, 1.107, 5.265], [5.442, 0.604, 1.718], [8.429, 8.668, 12.934], [13.554, 11.426, 1.322], [2.701, 0.208, 10.334], [13.068, 10.281, 10.574], [1.538, 8.257, 12.501], [8.808, 4.73, 5.66], [10.706, 13.548, 2.824], [9.879, 6.781, 3.075], [5.912, 5.799, 7.345], [6.082, 0.885, 10.509], [6.983, 2.638, 7.392], [9.759, 12.308, 6.112], [12.876, 5.941, 11.594], [4.201, 6.468, 0.117], [11.814, 2.302, 13.442], [1.519, 2.553, 5.938], [2.69, 5.815, 6.827], [3.895, 6.628, 3.858], [4.295, 6.69, 10.587]], "Se": [[11.494, 5.414, 7.824], [6.131, 11.613, 4.199], [10.058, 9.287, 9.615], [2.191, 13.069, 3.079], [3.105, 3.192, 2.55], [1.05, 0.43, 13.729], [6.538, 8.686, 2.263], [9.687, 5.6, 13.559], [6.292, 12.893, 7.477], [7.693, 1.542, 4.43], [8.949, 8.361, 6.22], [1.201, 8.908, 5.199], [13.552, 1.825, 2.716], [8.028, 2.406, 13.477], [4.829, 9.963, 12.645], [9.95, 3.262, 2.554], [4.286, 2.949, 12.665], [10.835, 9.977, 3.208], [6.554, 4.798, 2.468], [1.429, 11.746, 7.963], [9.53, 0.394, 9.21], [13.308, 12.536, 5.16], [7.196, 11.523, 10.69], [4.227, 9.177, 7.505], [10.362, 11.93, 12.565], [7.487, 11.884, 0.718]]}}, "run_times": ["melt and quench on a learned NEP in LAMMPS, and an anneal on PET-MAD-S 1.6, 6 runs (100 atoms): 842 to 1,342 s each on 4 vCPUs (AMD EPYC, Intel Xeon).", "r²SCAN+rVV10 relaxation in VASP, 6 runs (100 atoms): 460 to 1,731 s each on 16 vCPUs (AMD EPYC, Intel Xeon).", "r²SCAN response to a field in VASP, 4 runs (100 atoms): 2,198 to 3,121 s each on 16 vCPUs (AMD EPYC).", "r²SCAN+rVV10 force constants in VASP, 4 runs (100 atoms): 432 to 621 s each on 16 vCPUs (AMD EPYC, Intel Xeon).", "r²SCAN+rVV10 elastic constants in VASP, 6 runs (100 atoms): 660 to 1,200 s each on 16 vCPUs (AMD EPYC, Intel Xeon).", "HSE06 levels in VASP, 4 runs (100 atoms): 195 to 243 s each on 16 vCPUs (AMD EPYC, Intel Xeon).", "r²SCAN optical spectrum in VASP, 4 runs (100 atoms): 324 to 712 s each on 16 vCPUs (AMD EPYC, Intel Xeon)."]}